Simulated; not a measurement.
{"formula": "YNi2Ge", "space_group": "Pnma", "property": "optical response and colour of a metal", "method": {"name": "r²SCAN", "program": "dft", "known_error": "In our tests on 21 metals, its reflectance near 633 nm missed the measured one by 4 percentage points in the median, but by 19 to 28 in copper, TiN and AuAl₂, and in an earlier test by 38 in VN."}, "notes": ["The spectrum is that of independent particles, without local fields or spin–orbit coupling. The free electrons' damping isn't calculated, but taken as 0.1 eV. The transitions between bands are smeared by 0.1 eV, and their lifetimes, which would smooth peaks and dips, are left out.", "A reflectance is a flat surface's at normal incidence, and the colour is that of its mirror reflection in daylight. They and ε are means over polarisations. The film is free-standing and has that mean ε, and the sunlight is AM1.5G. The sphere is far smaller than the wavelength, and a value for a range is a mean over photon energy.", "The lowest plasmon is taken as the first energy at which ε₁ rises through zero with an ε₂ under 2, or under 5 if that zero is sharp. The strongest peak of energy loss can lie far higher. Over 8 eV ε₁ often grazes zero, so the plasmon can be many eV wide, and another zero could have counted. Its energy hasn't been tested against measurement."], "values": {"unscreened_plasma_energy_of_free_electrons_eV": 2.37, "least_unscreened_plasma_energy_over_polarisations_eV": 1.74, "polarisation_of_plasmon_and_onset": "along b", "lowest_plasmon_eV": 15.57, "interband_onset_eV": null, "reflectance_percent": {"450 nm": 46, "550 nm": 56, "633 nm": 58, "650 nm": 58}, "permittivity_at_633_nm": {"ε1": -2.8, "ε2": 23}, "interband_ε2": {"0.5 eV": 41, "0.75 eV": 35, "1 eV": 29, "1.25 eV": 34, "1.5 eV": 32, "2 eV": 22, "3 eV": 11, "5 eV": 8.4}, "plasmonic_quality_−ε1/ε2_at_633_nm": 0.12, "colour_CIELAB": {"L*": 80, "a*": -1, "b*": 9, "C*": 9}, "sunlight_absorbed_by_an_opaque_piece_percent": 44, "daylight_through_a_10_nm_film_percent": 24, "width_of_hyperbolic_range_eV": 0.0, "absorption_of_a_small_sphere_in_water_um2_per_um3": {"400 to 700 nm": 18, "700 to 1350 nm": 4.0}, "mean_interband_ε2_from_800_to_2500_nm": 34}, "structure": {"cell": {"a": 7.124, "b": 6.433, "c": 5.483}, "sites": [["Y", "4c", 0.0319, 0.25, 0.1547], ["Ni", "8d", 0.1715, 0.0582, 0.5844], ["Ge", "4c", 0.375, 0.25, 0.8457]], "relaxed_in": "r²SCAN", "starting_structure": "a calculated one from the Alexandria database"}, "ground_state": {"method": "r²SCAN", "program": "dft", "energy_above_hull_meV_per_atom": 39, "magnetic_order": "none"}, "notes_on_the_results": {"notes": ["The free electrons' plasma energy is 2.37 eV (2.1 along a, 3.1 along b and 1.7 along c). The plasmon is given for light polarised along b, where the crystal conducts best. That polarisation's ε₁ first rises through zero at 0.50 eV, but with an ε₂ of 51 that is too damped to count as a plasmon. The lowest zero that is sharp, or has little loss, is the plasmon at 15.57 eV.", "For light polarised along b, the ε₂ of the transitions between bands is already over 1 at 0.3 eV, the lowest energy that is looked at, so no onset is given. A clear window, in which it stays under 1 just above the plasmon, is looked for only where the plasmon lies under 5 eV.", "At 633 nm, depending on the polarisation, it reflects 60% along a, 59% along b and 55% along c, a contrast of 5 points.", "The absorption of a small sphere of it in water has no strong, clear peak between 0.5 and 5 eV, but rises to 51 μm² per μm³ by 5 eV. The sphere's plasmon needs ε₁ near −3.5 and a small ε₂.", "From 2.79 eV to 3.91 eV, ε₁ is negative for one polarisation and positive for another, and that is the widest of several such stretches. But to count as hyperbolic it has to be larger in size than ε₂ in both, and no such range is 0.05 eV wide. Within that stretch it comes nearest at 3.68 eV, where ε is −1.3 + 9.8i along a, −0.83 + 8.3i along b and 1.7 + 9.8i along c."]}, "run_times": {"this_property": ["r²SCAN single point with independent-particle optics (16 atoms, 240 k-points, 120-point k-mesh for the optics, 260 bands, k·p interpolation between the k-points): 6.8 min on 4 vCPUs (Intel Xeon)."]}}